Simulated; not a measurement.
{"formula": "CoGa", "space_group": "C2/m", "property": "relaxed structure and formation energy", "method": {"name": "r²SCAN", "program": "dft", "known_error": "On magnetic metals in our tests, it missed measured formation enthalpies by 0.08 eV per atom and volumes by 2% on average. Its competing phases and elements may have used one too. Put on one zero, their energies agreed within 0.13 meV per atom in nine of ten, but about one magnetic run in fifty ended in another state."}, "notes": ["A learned potential took the relaxation's first steps, and DFT finished it. No distortion of lower symmetry was looked for, except any that an order of spins or orbitals brings, so the crystal may be unstable against one.", "The hull is built from a list of measured and predicted phases of these elements, in the same method. Most of those were relaxed by a learned potential and then loosely by DFT, which in a few left the potential's cell as it was.", "In our tests the cohesive energies of 22 transition metals missed by 0.4 eV per atom on average, and a compound carries its elements' errors in proportion.", "The states at the Fermi level are averaged over about 0.1 eV.", "A label such as Co1 counts that element's sites, in the structure's order.", "The formation energy is relative to ferromagnetic fcc Co (lower in r²SCAN than its usual form) and α-Ga.", "r²SCAN puts the magnetic metals Cr, Fe and Co too low in energy beside many of their compounds, so one that has been made can seem unstable, most of all where that element is among its competing phases. In our tests, the formation energies of CoSb, Co₂P, Zr₂Co, HfCo₂, FeGe, FeSi and Cr₃Si lay about 0.1 to 0.2 eV per atom above measured ones, but those of Pt's alloys with Cr or Fe (CrPt₃, FePt, FePt₃ and Fe₃Pt) lay about as far below.", "r²SCAN can give a metal moments that are too large, or that the real one lacks, and can choose the wrong order."], "structure": {"cell": {"a": 16.642, "b": 2.931, "c": 3.994, "beta": 100.94}, "sites": [["Co", "4i", 0.0594, 0, 0.2909], ["Co", "4i", 0.1887, 0, 0.8875], ["Ga", "4i", 0.3195, 0, 0.6171], ["Ga", "4i", 0.4374, 0, 0.206]], "relaxed_in": "r²SCAN", "before_relaxation": {"source": "a calculated one from the Alexandria database", "space_group": "C2/m", "cell": {"a": 16.966, "b": 2.819, "c": 4.112, "beta": 99.32}, "sites": [["Co", "4i", 0.0595, 0, 0.2857], ["Co", "4i", 0.1835, 0, 0.8385], ["Ga", "4i", 0.3158, 0, 0.6617], ["Ga", "4i", 0.4375, 0, 0.2135]]}}, "values": {"formation_energy_eV_per_atom": -0.136, "energy_above_hull_meV_per_atom": 53, "cohesive_energy_eV_per_atom": 3.92, "band_gap_eV": 0.0, "states_at_fermi_level_per_eV_per_atom": 0.38, "unenhanced_sommerfeld_coefficient_mJ_per_K2_per_mol_of_atoms": 0.89, "density_g_per_cm3": 8.94, "volume_Å3_per_atom": 11.95, "magnetic_order": "antiferromagnetic", "kind_of_order_is_decided_in_this_method": true, "net_moment_μB_per_formula_unit": 0.0, "dimensions_of_bonding": 3, "is_polar": false, "nearest_neighbours_Å": {"Co–Ga": 2.46}, "neighbours": {"Co1": "8 Ga (2 at 2.46 and 6 at 2.48 Å) and 6 Co at 2.75 to 2.93 Å", "Co2": "7 Ga at 2.47 to 2.61 Å and 6 Co (2 at 2.53 and 4 at 2.89 to 2.93 Å)", "Ga1": "7 Co at 2.46 to 2.61 Å and 6 Ga at 2.75 to 2.93 Å", "Ga2": "8 Co (6 at 2.48 and 2 at 2.53 Å) and 6 Ga at 2.76 to 2.93 Å"}, "lowest_mixture_of_other_formulas": [{"formula": "Co9Ga10", "space_group": "P2/m", "share_of_atoms": 0.826, "formation_energy_eV_per_atom": -0.183, "structure_is_from": "our own calculations"}, {"formula": "Co5Ga3", "space_group": "Cmmm", "share_of_atoms": 0.174, "formation_energy_eV_per_atom": -0.137, "structure_is_by_analogy": true}], "energy_above_that_mixture_meV_per_atom": 40}, "measured": ["Measured on CoGa (B2, Pm-3m): formation enthalpy -71 kJ/mol.", "Measured on CoGa (B2, Pm-3m): formation enthalpy -71 kJ/mol, or -0.37 eV/atom.", "Measured on GaCo (Pm-3m): volume 11.98 Å³/atom (diffraction).", "Measured on GaCo (Pm-3m): volume 11.92 Å³/atom (diffraction)."], "notes_on_the_results": {"notes": ["The crystal lies 53 meV per atom above another structure of this formula, a measured one (COD 1540151) in space group Pm-3m. That structure has a formation energy of −0.189 eV per atom and 11.6 Å³ per atom, and is listed with 2 atoms in its primitive cell. On its own mesh of k-points, that structure's gap is zero in r²SCAN."]}, "run_times": {"relaxation_and_ground_state": ["The learned potential PET-OMat, first guess at the structure, which DFT may not use (8 atoms): 9 s on 4 vCPUs (AMD EPYC).", "r²SCAN single point, 2 runs (8 atoms): 12 s (100 k-points, spin-polarised) and 12 s (512 k-points, light settings) on 4 vCPUs (AMD EPYC).", "r²SCAN single point, 27 runs (spin-polarised): from 8 s (8 atoms, 512 k-points, light settings) to 33 s (16 atoms, 640 k-points) on 16 vCPUs (AMD EPYC), summing to 7.5 min.", "r²SCAN relaxation (8 atoms, 405 k-points, spin-polarised, 13 steps): 4.5 min on 16 vCPUs (AMD EPYC).", "r²SCAN single point, 4 runs (16 atoms, spin-polarised, light settings): from 87 s (280 k-points) to 4.8 min (256 k-points) on 16 vCPUs (AMD EPYC), summing to 15 min.", "r²SCAN relaxation, 3 runs (spin-polarised, 6 steps): from 25 s (16 atoms, 225 k-points) to 57 s (16 atoms, 224 k-points) on 16 vCPUs (AMD EPYC), summing to 1.9 min.", "r²SCAN single point with band energies (16 atoms, 640 k-points, bands at 354 k-points, spin-polarised): 57 s on 16 vCPUs (AMD EPYC).", "Together these used 8.0 vCPU-hours."]}}